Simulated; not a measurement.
{"formula": "Y2Sc2C2N", "space_group": "C2/m", "property": "orbital make-up of the electronic states", "method": {"name": "r²SCAN, with Löwdin's projections of the states", "program": "our DFT code", "known_error": "In our tests on 61 crystals, our DFT code and VASP agreed within 0.05 eV on a centre and 1 point on a share nine times in ten, but another choice of orbitals often changes a share by 10 to 60% of itself, and typically moves a centre by 0.1 eV, or by 0.3 for an early metal's d and 0.7 for a metal's p."}, "notes": ["Our DFT code projects the states on free atoms' orbitals, made orthogonal by Löwdin's method, and our own script averages over energy, so counts and shares are approximate.", "A shell's centre is the mean energy of the middle 80% of its filled states, over all its element's atoms, and its marks are the means around their 10% and 90% points. Its count includes its share of the bonds, so a formally empty shell has one too.", "What a shell has below the lowest energy that is counted, as in the 2s bands of N, O and F, is left out, so its count can be short.", "Energies are from the Fermi level, and states are counted down to −12 eV. A shell may have gaps between its marks, so its centre is a mean and needn't be a level. Weight in a distant band can pull a mark far out, and the centre too.", "Densities of states are of both spins, and are converged to about 5%, except beside narrow peaks and in dips. Those at the Fermi level are averaged over about 0.1 eV, so beside a steep edge they take in its tail.", "The rest of the states lies in shells that aren't named, such as most elements' outer s, or in no orbital, as between the atoms. Most metals' empty p shells aren't projected on, so their neighbours' counts and shares take in part of that weight.", "The d shells of Y and Sc are wide enough to take in part of the neighbours' states, so their weight in the filled states and at the Fermi level can be too high.", "The remaining notes are on the crystal's structure and ground state.", "r²SCAN can give a metal moments that are too large, or that the real one lacks, and can choose the wrong order."], "caution": "The crystal's structure or ground state is in some doubt; see the notes after the results.", "values": {"filled_shells": {"Y 4d": {"electrons_per_atom": 1.8, "centre_eV": -2.77, "lower_mark_eV": -7.4, "upper_mark_eV": -0.9}, "Sc 3d": {"electrons_per_atom": 1.7, "centre_eV": -2.45, "lower_mark_eV": -6.9, "upper_mark_eV": -1.0}, "C 2p": {"electrons_per_atom": 3.4, "centre_eV": -2.07, "lower_mark_eV": -3.4, "upper_mark_eV": -1.3}, "N 2p": {"electrons_per_atom": 4.2, "centre_eV": -3.46, "lower_mark_eV": -4.3, "upper_mark_eV": -2.0}}, "states_at_the_fermi_level_per_eV_per_atom": 0.091, "mean_states_per_eV_per_atom_in_ranges_from_the_fermi_level": {"−1.5 to 0 eV": 0.31, "−0.3 to 0 eV": 0.074, "0 to 0.3 eV": 0.21, "0 to 1.5 eV": 0.45}, "shares_at_the_fermi_level_percent": {"Y 4d": 46, "Sc 3d": 29, "C 2p": 7, "N 2p": 2, "the rest": 16}, "states_at_the_fermi_level_per_eV_per_atom_of_its_element": {"Y 4d": 0.15, "Sc 3d": 0.093, "C 2p": 0.023, "N 2p": 0.012}}, "structure": {"cell": {"a": 12.072, "b": 3.545, "c": 5.793, "beta": 111.81}, "sites": [["Y", "4i", 0.3757, 0, 0.7038], ["Sc", "4i", 0.1423, 0, 0.8468], ["C", "4i", 0.2744, 0, 0.2534], ["N", "2a", 0, 0, 0]], "relaxed_in": "r²SCAN", "starting_structure": "a calculated one from the Alexandria database"}, "ground_state": {"method": "r²SCAN", "program": "our DFT code", "energy_above_hull_meV_per_atom": 95, "magnetic_order": "ferromagnetic", "kind_of_order_is_decided_in_this_method": false}, "notes_on_the_results": {"notes": ["Within 1.5 eV of the Fermi level the density of states, per eV and atom and averaged over about 0.1 eV, is highest (0.96) at the lower end of that range. Within 1.5 eV of the Fermi level it is lowest (0.065) at −0.90 eV.", "The remaining notes are on the crystal's structure and ground state.", "The magnetic order is undecided, since a rougher run with opposed spins, which are slight within the atomic spheres, ended near or below parallel spins and wasn't followed up."]}, "run_times": {"this_property": ["Our DFT code, r²SCAN single point with density of states (7 atoms, 847 k-points, 4,332-point k-mesh for the density of states, spin-polarised): 1.8 min on 16 vCPUs (Intel Xeon)."]}}